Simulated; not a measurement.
{"formula": "Ba3Y4O9", "space_group": "R32", "property": "piezoelectric response", "method": {"name": "r²SCAN, from the Berry phases and stresses of strained cells, the Born charges and the vibrations at Γ, at 0 K", "program": "dft", "known_error": "In our tests of r²SCAN on three crystals like wurtzite, d₃₃ was 2 to 20% from the measured one, and a soft crystal's coefficients, or those whose electrons' and atoms' parts largely cancel, can be much further off."}, "notes": ["The coefficients are the independent ones of one domain, in Voigt's notation, with x along a and y in the plane of a and b. e is for a held strain, and d for a free crystal.", "The remaining notes are on the crystal's structure and ground state.", "The gap in r²SCAN is typically 20 to 30% too narrow, by our tests."], "caution": "Some of these results are doubtful; see the notes after them.", "structure": {"cell": {"a": 6.096, "c": 25.438}, "sites": [["Ba", "3a", 0, 0, 0], ["Ba", "6c", 0, 0, 0.4169], ["Y", "6c", 0, 0, 0.1565], ["Y", "6c", 0, 0, 0.2819], ["O", "9d", 0.4357, 0, 0], ["O", "18f", 0.0138, 0.5694, 0.4437]], "relaxed_in": "r²SCAN", "starting_structure": "a calculated one from the Materials Project"}, "values": {"largest_longitudinal_e_C_per_m2": 0.05, "largest_longitudinal_d_pC_per_N": 0.4, "largest_shear_d_pC_per_N": 4.8, "size_of_hydrostatic_d_pC_per_N": 0.0, "largest_longitudinal_g_mV_m_per_N": 2.1, "largest_thickness_coupling_k2_percent": 0.0, "largest_shear_thickness_coupling_k2_percent": 0.1, "largest_clamped_film_e31f_C_per_m2": 0.24, "largest_harvesting_figure_GPa": 0.3, "e_C_per_m2": {"e11": -0.05, "e14": 0.19}, "d_pC_per_N": {"d11": -0.4, "d14": 4.8}, "elastic_constants_GPa": {"C11": 191, "C12": 85.7, "C13": 56.9, "C33": 211, "C44": 38.9, "C14": -3.3}}, "ground_state": {"method": "r²SCAN", "program": "dft", "energy_above_hull_meV_per_atom": 24, "magnetic_order": "none"}, "notes_on_the_results": {"notes": ["The longitudinal e is largest in size along a, at −0.05 C/m². Of that, +0.10 comes from the electrons with the atoms held, and −0.15 from the atoms' shifts, to which the vibration at 110 cm⁻¹ (77% Ba, 13% Y and 10% O, by kinetic energy) gives −0.31.", "A plate's most nearly longitudinal thickness vibration has a coupling k² of under 0.1%, however the plate is cut. A shear thickness vibration's k² is up to 0.1%, with the normal along (x, y, z) = (0.00, −0.97, 0.23).", "In a film that its substrate holds in the plane, the transverse coefficient e₃₁,f, which is the charge on its faces for a stretch in the plane, is up to 0.24 C/m² in size, with the film's normal along a. The harvesting figure e₃₁,f²/ε is up to 0.3 GPa, with the normal along a.", "In size, the largest longitudinal d is 0.4 pC/N, along a. The largest voltage coefficient g of a plate with electrodes on its faces, which is d over the free crystal's permittivity, both along its normal, is 2.1 mV m/N, along a. The largest shear coefficient of any cut is 4.8 pC/N in size, with the field along (x, y, z) = (0.00, 1.00, 0.08), and the shear in the plane normal to the field. The crystal isn't polar, so an equal pressure on all sides gives no polarisation.", "The lowest vibration at Γ, at 12 cm⁻¹, is too near zero to tell whether the crystal would distort.", "The remaining notes are on the crystal's structure and ground state.", "The crystal's relaxation began in space group R3 with 16 atoms in the primitive cell, and ended within 0.03 Å of the higher symmetry of space group R32."]}, "run_times": {"this_property": ["r²SCAN DFPT Γ-point phonons, permittivity and Born charges with their ground state (16 atoms, 32 k-points, 144-point k-mesh for the field's response in a reduced basis): 13 min on 16 vCPUs (Intel Xeon).", "r²SCAN single point with Berry-phase polarisation, 5 runs (16 atoms, 4×4×4 k-mesh): 38 to 74 s each on 4 vCPUs (Intel Xeon), summing to 5.3 min.", "Together these used 3.8 vCPU-hours."]}}